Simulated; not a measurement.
{"material": "amorphous Hf₅₃Al₁₉Nb₁₇Zr₁₁ oxide", "family": "optical oxide films and glasses", "design": {"base": "Hf", "second": "Al", "second_percent": 19, "third": "Nb", "third_percent": 17, "fourth": "Zr", "fourth_percent": 11}, "nominal_atomic_percent": {"Al": 6.35, "Hf": 17.73, "Nb": 5.69, "O": 66.56, "Zr": 3.68}, "method": "One cell of this glass, which learned potentials quenched from the melt and DFT then relaxed. One cell's values scatter about the glass's. Springs kept the hot anions from pairing. So fast a quench leaves more disorder than a real glass has, and the composition may really crystallise or unmix. VASP then calculated the cells in r²SCAN+rVV10 at one k-point, without spin. A cell counts as relaxed if no force is over 0.15 eV/Å. A learned potential proposes how the ions follow a strain or a field, and directions in which it slides are pinned. That can leave one cell's modulus a fifth too high. The moduli are Voigt's averages, an upper bound. Neighbours are counted within 1.32 times the cation's usual distance to its three nearest anions, and their means are over the cations. The mean bond length averages each kind of bond's median. The formation energy is from the elements' crystals and molecules, whose runs had their own cutoff and k-meshes, with no correction. The electrons' responses are plain r²SCAN's. The spectrum is of independent electrons on a finer mesh, with the empty bands raised by HSE06's shift. Tauc's line is fitted where α is 30,000 to 200,000 per cm, and no gap is given where it ends well below the cells' lowest transitions. The index is at 633 nm, from ε∞ in a finite field, with that spectrum's dispersion.", "check_against_measurements": {"summary": "Against measurements on dense films and bulk glasses of oxides and oxynitrides, this method's mean error, and its root-mean-square error in a change, were: density 1% low and 5% (45 cases); Young's modulus 18% low and 21% (29 cases); index 1% high and 3% (34 cases); dielectric constant κ 3% low and 37% (76 cases); Tauc gap 13% low and 23% (31 cases, and 1 with no value). Over amorphous materials of all sorts, they were 1% high and 2% for 50 bond lengths, and 1% high and 13% for 53 coordination numbers. No formation energy or thermal conductivity was compared.", "properties": {"density": {"bar": "met", "least_change_taken_as_resolved": "12%"}, "Young's modulus": {"bar": "missed, with an error in a change of 21% (23% among films), against a bar of 11% and 64% for predicting no change", "least_change_taken_as_resolved": "26%"}, "refractive index": {"bar": "missed, with an error in a change of 4.1% among films, against a bar of 3.5% and 19% for predicting no change", "least_change_taken_as_resolved": "7%"}, "dielectric constant κ": {"bar": "missed, with an error in a change of 37% (45% among films), against a bar of 15% and 90% for predicting no change", "least_change_taken_as_resolved": "57%"}, "Tauc gap": {"bar": "missed, with an error in a change of 23%, against a bar of 9% and 39% for predicting no change", "least_change_taken_as_resolved": "26%"}, "mean bond length": {"bar": "missed, with an error in a change of 2.7% among films, against a bar of 2% and 22% for predicting no change", "least_change_taken_as_resolved": "4%"}, "mean coordination number": {"bar": "missed, with an error in a change of 13% (15% among films), against a bar of 10% and 69% for predicting no change", "least_change_taken_as_resolved": "17%"}}}, "atoms_in_the_cell": {"Al": 7, "Hf": 18, "Nb": 5, "O": 67, "Zr": 4}, "density_g_per_cm3": 6.829, "youngs_modulus_gpa": 118.206, "mean_coordination": 5.765, "mean_bond_length_angstrom": 2.038, "formation_energy_ev_per_atom": -3.448, "static_dielectric_constant": 14.986, "refractive_index": 2.02, "tauc_gap_ev": 4.514, "bulk_modulus_gpa": 95.602, "shear_modulus_gpa": 45.677, "electronic_dielectric_constant": 3.95, "hse06_gap_between_levels_at_gamma_ev": 4.574, "failures": [], "structure_from_the_learned_potential": {"cubic_cell_side_angstrom": 10.913, "positions_angstrom": {"Al": [[7.365, 6.321, 6.431], [4.348, 5.788, 0.648], [1.321, 2.066, 4.197], [9.497, 4.773, 8.036], [7.298, 9.174, 7.734], [10.004, 6.044, 10.338], [5.728, 5.62, 3.791]], "Hf": [[3.843, 7.855, 5.869], [2.036, 5.311, 7.239], [2.728, 3.327, 1.357], [10.181, 7.908, 7.442], [9.73, 0.118, 4.212], [4.392, 2.649, 5.621], [2.492, 5.321, 3.845], [0.77, 7.809, 4.474], [7.08, 1.868, 7.789], [2.024, 0.068, 9.911], [5.085, 6.877, 8.919], [1.979, 10.557, 6.155], [10.037, 4.843, 4.999], [9.821, 10.772, 9.351], [10.191, 2.103, 6.875], [3.699, 8.397, 2.676], [0.207, 10.228, 1.624], [0.052, 2.778, 10.521]], "Nb": [[4.944, 0.52, 2.556], [6.946, 8.518, 4.347], [7.104, 6.687, 0.947], [4.532, 10.439, 8.343], [7.342, 1.877, 0.375]], "O": [[8.059, 7.939, 6.669], [10.407, 4.461, 9.633], [0.605, 8.992, 6.261], [0.563, 0.849, 3.13], [8.055, 0.274, 10.395], [3.597, 6.793, 7.54], [1.76, 9.503, 0.517], [9.783, 9.42, 0.336], [2.676, 1.375, 5.221], [0.104, 4.403, 7.053], [4.342, 6.733, 4.11], [4.104, 1.878, 1.706], [7.598, 8.038, 2.448], [0.108, 1.593, 8.66], [3.315, 5.17, 1.994], [2.233, 2.176, 10.419], [7.183, 8.252, 10.806], [5.905, 5.911, 10.507], [5.411, 4.003, 4.323], [5.774, 8.396, 5.823], [4.164, 4.019, 0.001], [2.052, 7.339, 2.888], [2.301, 3.279, 3.363], [1.002, 6.918, 8.197], [2.619, 9.06, 4.696], [3.365, 6.535, 10.179], [3.444, 10.372, 2.362], [4.748, 1.85, 7.566], [8.201, 9.778, 4.731], [0.8, 3.664, 1.125], [5.533, 9.393, 3.422], [0.153, 0.563, 5.817], [0.072, 3.014, 5.035], [6.918, 2.46, 2.104], [6.518, 2.734, 6.117], [8.987, 2.613, 0.206], [0.591, 9.633, 9.021], [5.75, 8.719, 8.565], [4.685, 7.501, 1.297], [9.33, 6.451, 8.71], [7.006, 6.487, 4.66], [5.327, 1.339, 4.228], [10.735, 9.221, 3.398], [8.717, 3.146, 7.971], [0.402, 6.954, 0.033], [8.909, 9.208, 8.501], [3.844, 9.753, 6.689], [4.167, 0.623, 9.89], [6.443, 10.79, 7.713], [0.513, 5.628, 3.79], [2.971, 4.004, 8.343], [6.339, 2.446, 9.728], [3.332, 9.263, 9.311], [8.611, 5.128, 6.483], [8.839, 0.726, 7.631], [6.121, 5.519, 2.117], [8.522, 4.259, 3.874], [10.263, 6.891, 5.648], [3.077, 4.257, 5.672], [2.148, 6.588, 5.538], [9.061, 0.068, 2.311], [6.152, 5.946, 7.595], [8.708, 1.654, 4.996], [6.328, 0.131, 1.257], [0.197, 0.691, 0.069], [8.696, 5.89, 0.588], [2.517, 0.41, 7.957]], "Zr": [[7.255, 2.82, 4.119], [7.943, 9.686, 1.066], [1.785, 7.809, 9.933], [4.013, 2.719, 9.404]]}}, "structure_relaxed_by_dft": {"cubic_cell_side_angstrom": 10.884, "positions_angstrom": {"Al": [[7.332, 6.285, 6.415], [4.387, 5.768, 0.673], [1.32, 2.069, 4.175], [9.471, 4.754, 8.02], [7.269, 9.141, 7.696], [10.005, 6.018, 10.322], [5.704, 5.601, 3.76]], "Hf": [[3.825, 7.82, 5.855], [2.026, 5.298, 7.22], [2.722, 3.342, 1.345], [10.157, 7.891, 7.427], [9.708, 0.131, 4.196], [4.374, 2.65, 5.62], [2.48, 5.316, 3.828], [0.752, 7.78, 4.442], [7.073, 1.86, 7.77], [2.008, 0.075, 9.857], [5.059, 6.866, 8.912], [1.978, 10.523, 6.11], [10.002, 4.837, 4.974], [9.788, 10.736, 9.321], [10.178, 2.103, 6.861], [3.695, 8.389, 2.666], [0.206, 10.2, 1.613], [0.056, 2.763, 10.51]], "Nb": [[4.937, 0.534, 2.55], [6.94, 8.497, 4.352], [7.111, 6.654, 0.946], [4.524, 10.423, 8.308], [7.318, 1.864, 0.382]], "O": [[8.033, 7.901, 6.64], [10.403, 4.44, 9.598], [0.589, 8.976, 6.229], [0.568, 0.853, 3.104], [8.028, 0.272, 10.363], [3.567, 6.778, 7.533], [1.766, 9.485, 0.509], [9.75, 9.387, 0.332], [2.666, 1.383, 5.205], [0.098, 4.374, 7.026], [4.327, 6.722, 4.096], [4.09, 1.887, 1.699], [7.597, 7.999, 2.457], [0.13, 1.564, 8.642], [3.317, 5.172, 1.991], [2.223, 2.178, 10.4], [7.185, 8.214, 10.776], [5.919, 5.891, 10.466], [5.377, 3.996, 4.314], [5.759, 8.396, 5.816], [4.174, 4.019, 0.002], [2.047, 7.324, 2.873], [2.299, 3.279, 3.347], [0.994, 6.895, 8.181], [2.614, 9.031, 4.672], [3.375, 6.519, 10.177], [3.427, 10.365, 2.379], [4.736, 1.799, 7.549], [8.202, 9.757, 4.74], [0.787, 3.678, 1.132], [5.544, 9.388, 3.407], [0.16, 0.576, 5.782], [0.066, 3.012, 5.001], [6.871, 2.405, 2.123], [6.486, 2.759, 6.119], [8.961, 2.606, 0.218], [0.581, 9.586, 8.988], [5.737, 8.704, 8.555], [4.712, 7.498, 1.3], [9.311, 6.43, 8.699], [6.968, 6.467, 4.648], [5.299, 1.336, 4.238], [10.695, 9.212, 3.391], [8.691, 3.131, 7.97], [0.424, 6.928, 0.067], [8.872, 9.176, 8.472], [3.814, 9.698, 6.684], [4.144, 0.616, 9.868], [6.432, 10.756, 7.655], [0.503, 5.625, 3.77], [2.98, 3.987, 8.314], [6.323, 2.44, 9.696], [3.324, 9.237, 9.288], [8.581, 5.098, 6.469], [8.828, 0.718, 7.604], [6.061, 5.484, 2.077], [8.475, 4.264, 3.849], [10.224, 6.866, 5.633], [3.054, 4.259, 5.657], [2.127, 6.579, 5.525], [9.031, 0.092, 2.292], [6.099, 5.928, 7.562], [8.678, 1.657, 5.003], [6.301, 0.12, 1.229], [0.187, 0.685, 0.066], [8.702, 5.847, 0.601], [2.507, 0.412, 7.914]], "Zr": [[7.228, 2.814, 4.126], [7.912, 9.654, 1.079], [1.789, 7.787, 9.911], [4.02, 2.708, 9.388]]}}, "run_times": ["melt and quench on the learned potential PET-MAD-S 1.6 (with VASP's single points, to correct its pressure), 6 runs (99 to 102 atoms): 5,759 to 7,517 s each on 4 vCPUs (AMD EPYC).", "r²SCAN+rVV10 relaxation in VASP, 6 runs (99 to 102 atoms): 365 to 581 s each on 16 vCPUs (AMD EPYC, Intel Xeon).", "r²SCAN response to a field in VASP, 4 runs (99 to 102 atoms): 1,150 to 2,118 s each on 16 vCPUs (AMD EPYC, Intel Xeon).", "r²SCAN+rVV10 force constants in VASP, 4 runs (99 to 102 atoms): 498 to 808 s each on 16 vCPUs (AMD EPYC, Intel Xeon).", "r²SCAN+rVV10 elastic constants in VASP, 6 runs (99 to 102 atoms): 853 to 1,194 s each on 16 vCPUs (AMD EPYC, Intel Xeon).", "HSE06 levels in VASP, 4 runs (99 to 102 atoms): 203 to 302 s each on 16 vCPUs (AMD EPYC, Intel Xeon).", "r²SCAN optical spectrum in VASP, 4 runs (99 to 102 atoms): 510 to 1,114 s each on 16 vCPUs (AMD EPYC, Intel Xeon)."]}